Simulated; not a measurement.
{"formula": "Y2Si", "space_group": "Cmcm", "property": "electric field gradients and quadrupole couplings", "method": {"name": "r²SCAN", "program": "dft", "known_error": "In our tests on 74 crystals, 83 quadrupole couplings of various elements lay typically 10% from the measured ones, and within 25% four times in five, though small ones can be far off."}, "notes": ["The gradients are for atoms at rest. Vzz is the tensor's principal value of largest size. A site's number counts its element's sites in the structure's order."], "caution": "Some of these results are doubtful; see the notes after them.", "values": {"sites": {"Y1": {"Vzz_1e21_V_per_m2": 8.49, "asymmetry": 0.4}, "Y2": {"Vzz_1e21_V_per_m2": 5.78, "asymmetry": 0.02}, "Si": {"Vzz_1e21_V_per_m2": -3.16, "asymmetry": 0.4, "Vzz_axis": "along a"}}}, "structure": {"cell": {"a": 4.187, "b": 11.658, "c": 6.424}, "sites": [["Y", "4a", 0, 0, 0], ["Y", "4c", 0, 0.29, 0.25], ["Si", "4c", 0, 0.6151, 0.25]], "relaxed_in": "r²SCAN", "starting_structure": "a calculated one from the Alexandria database"}, "ground_state": {"method": "r²SCAN", "program": "dft", "energy_above_hull_meV_per_atom": 79, "magnetic_order": "none"}, "notes_on_the_results": {"notes": ["By Löwdin's projections, Si's p orbital along the axis of Vzz holds 1.15 electrons, and the two across it 1.10 each on average. These counts move charge from anions to cations, so they compare only between sites with like neighbours, and to about 0.03 electron. In our tests an imbalance of under 0.2 electron followed the gradient poorly.", "At Y1 and Y2, a coarser mesh of k-points may change the gradient by up to a quarter, or by 0.04 × 10²¹ V/m² where it is small."]}, "run_times": {"this_property": ["r²SCAN single point with electric field gradients, 2 runs (6 atoms): 5 s (1,280 k-points) and 8 s (2,640 k-points) on 16 vCPUs (AMD EPYC).", "r²SCAN single point (6 atoms, 600 k-points): 16 s on 4 vCPUs (AMD EPYC).", "Together these used 4.5 vCPU-minutes."]}}